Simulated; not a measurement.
{"formula": "Ti6IrN", "space_group": "P-1", "property": "orbital make-up of the electronic states", "method": {"name": "r²SCAN, with Löwdin's projections of the states", "program": "our DFT code", "known_error": "In our tests on 61 crystals, our DFT code and VASP agreed within 0.05 eV on a centre and 1 point on a share nine times in ten, but another choice of orbitals often changes a share by 10 to 60% of itself, and typically moves a centre by 0.1 eV, or by 0.3 for an early metal's d and 0.7 for a metal's p."}, "notes": ["Our DFT code projects the states on free atoms' orbitals, made orthogonal by Löwdin's method, and our own script averages over energy, so counts and shares are approximate.", "A shell's centre is the mean energy of the middle 80% of its filled states, over all its element's atoms, and its marks are the means around their 10% and 90% points. Its count includes its share of the bonds, so a formally empty shell has one too.", "What a shell has below the lowest energy that is counted, as in the 2s bands of N, O and F, is left out, so its count can be short.", "Energies are from the Fermi level, and states are counted down to −12 eV. A shell may have gaps between its marks, so its centre is a mean and needn't be a level. Weight in a distant band can pull a mark far out, and the centre too.", "Densities of states are of both spins, and are converged to about 5%, except beside narrow peaks and in dips. Those at the Fermi level are averaged over about 0.1 eV, so beside a steep edge they take in its tail.", "The rest of the states lies in shells that aren't named, such as most elements' outer s, or in no orbital, as between the atoms. Most metals' empty p shells aren't projected on, so their neighbours' counts and shares take in part of that weight.", "These states are calculated without spin–orbit coupling, which would split Ir 5d."], "values": {"filled_shells": {"Ti 3d": {"electrons_per_atom": 2.9, "centre_eV": -1.67, "lower_mark_eV": -4.6, "upper_mark_eV": -0.4}, "Ir 5d": {"electrons_per_atom": 7.9, "centre_eV": -3.61, "lower_mark_eV": -4.1, "upper_mark_eV": -2.6}, "N 2p": {"electrons_per_atom": 4.2, "centre_eV": -5.31, "lower_mark_eV": -6.0, "upper_mark_eV": -3.1}}, "states_at_the_fermi_level_per_eV_per_atom": 0.65, "mean_states_per_eV_per_atom_in_ranges_from_the_fermi_level": {"−1.5 to 0 eV": 1.0, "−0.3 to 0 eV": 0.71, "0 to 0.3 eV": 0.79, "0 to 1.5 eV": 1.02}, "shares_at_the_fermi_level_percent": {"Ti 3d": 86, "Ir 5d": 3, "N 2p": 1, "the rest": 10}, "states_at_the_fermi_level_per_eV_per_atom_of_its_element": {"Ti 3d": 0.74, "Ir 5d": 0.15, "N 2p": 0.033}}, "structure": {"cell": {"a": 4.643, "b": 5.254, "c": 5.344, "alpha": 97.25, "beta": 113.01, "gamma": 90.94}, "sites": [["Ti", "2i", 0.0957, 0.6171, 0.2456], ["Ti", "2i", 0.2715, 0.1727, 0.5311], ["Ti", "2i", 0.4363, 0.7081, 0.8413], ["Ir", "1a", 0, 0, 0], ["N", "1h", 0.5, 0.5, 0.5]], "relaxed_in": "r²SCAN", "starting_structure": "a calculated one from the Alexandria database"}, "ground_state": {"method": "r²SCAN", "program": "our DFT code", "energy_above_hull_meV_per_atom": 52, "magnetic_order": "none"}, "notes_on_the_results": {"notes": ["Within 1.5 eV of the Fermi level the density of states, per eV and atom and averaged over about 0.1 eV, is highest (1.44) at −1.00 eV. It stays above half of that from −1.68 to −0.38 eV, which reaches beyond those 1.5 eV. Within 1.5 eV of the Fermi level it is lowest (0.65) at the Fermi level."]}, "run_times": {"this_property": ["Our DFT code, r²SCAN single point with density of states (8 atoms, 392 k-points, 2,912-point k-mesh for the density of states): 42 s on 16 vCPUs (AMD EPYC)."]}}